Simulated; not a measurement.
{"formula": "CuMn4AlSe8", "space_group": "F-43m", "property": "orbital make-up of the electronic states", "method": {"name": "r²SCAN, with Löwdin's projections of the states", "program": "our DFT code", "known_error": "In our tests on 61 crystals, our DFT code and VASP agreed within 0.05 eV on a centre and 1 point on a share nine times in ten, but another choice of orbitals often changes a share by 10 to 60% of itself, and typically moves a centre by 0.1 eV, or by 0.3 for an early metal's d and 0.7 for a metal's p."}, "notes": ["Our DFT code projects the states on free atoms' orbitals, made orthogonal by Löwdin's method, and our own script averages over energy, so counts and shares are approximate.", "A shell's centre is the mean energy of the middle 80% of its filled states, over all its element's atoms, and its marks are the means around their 10% and 90% points. Its count includes its share of the bonds, so a formally empty shell has one too.", "Energies are from the Fermi level, and states are counted down to −12 eV, or −17 for Al 3p and Se 4p. A shell may have gaps between its marks, so its centre is a mean and needn't be a level. Weight in a distant band can pull a mark far out, and the centre too.", "Densities of states are of both spins, and are converged to about 5%, except beside narrow peaks and in dips. Those at the Fermi level are averaged over about 0.1 eV, so beside a steep edge they take in its tail.", "The rest of the states lies in shells that aren't named, such as most elements' outer s, or in no orbital, as between the atoms. Most metals' empty p shells aren't projected on, so their neighbours' counts and shares take in part of that weight.", "These states are calculated without spin–orbit coupling, which would split Se 4p.", "The remaining notes are on the crystal's structure and ground state.", "Without a U, r²SCAN can turn an insulating sulfide or selenide with moments into a metal, as r²SCAN did GaV₄S₈ in our tests, though most such metals had no gap in HSE06 either.", "r²SCAN can give a metal moments that are too large, or that the real one lacks, and can choose the wrong order."], "caution": "The crystal's structure or ground state is in some doubt; see the notes after the results.", "values": {"filled_shells": {"Cu 3d": {"electrons_per_atom": 9.6, "centre_eV": -2.53, "lower_mark_eV": -4.0, "upper_mark_eV": -1.3}, "Mn 3d": {"electrons_per_atom": 5.3, "centre_eV": -3.54, "lower_mark_eV": -4.8, "upper_mark_eV": -1.7}, "Al 3p": {"electrons_per_atom": 1.6, "centre_eV": null, "lower_mark_eV": null, "upper_mark_eV": -2.1}, "Se 4p": {"electrons_per_atom": 4.8, "centre_eV": -3.35, "lower_mark_eV": -5.5, "upper_mark_eV": -1.1}}, "states_at_the_fermi_level_per_eV_per_atom": 0.39, "mean_states_per_eV_per_atom_in_ranges_from_the_fermi_level": {"−1.5 to 0 eV": 0.41, "−0.3 to 0 eV": 0.3, "0 to 0.3 eV": 0.45, "0 to 1.5 eV": 0.3}, "shares_at_the_fermi_level_percent": {"Se 4p": 67, "Mn 3d": 23, "Cu 3d": 5, "Al 3p": 1, "the rest": 4}, "states_at_the_fermi_level_per_eV_per_atom_of_its_element": {"Cu 3d": 0.29, "Mn 3d": 0.31, "Al 3p": 0.042, "Se 4p": 0.46}}, "structure": {"cell": {"a": 10.606}, "sites": [["Cu", "4a", 0, 0, 0], ["Mn", "16e", 0.6289, 0.6289, 0.6289], ["Al", "4c", 0.25, 0.25, 0.25], ["Se", "16e", 0.3814, 0.3814, 0.3814], ["Se", "16e", 0.8701, 0.8701, 0.8701]], "relaxed_in": "r²SCAN", "starting_structure": "a calculated one, made by putting other elements into a structure from the Materials Project or the Crystallography Open Database and relaxing it with the learned potential PET-OMat"}, "ground_state": {"method": "r²SCAN", "program": "our DFT code", "energy_above_hull_meV_per_atom": 24, "magnetic_order": "ferromagnetic"}, "notes_on_the_results": {"notes": ["Part of Al 3p lies far down, among the s bands, which pull its lower mark down to −13.7 eV, and can pull its centre too, which comes out at −7.01 eV, so neither is given as a value.", "Within 1.5 eV of the Fermi level the density of states, per eV and atom and averaged over about 0.1 eV, is highest (0.69) at the lower end of that range. Within 1.5 eV of the Fermi level it is lowest (0.071) at +0.95 eV.", "The remaining notes are on the crystal's structure and ground state.", "The Mn ions lie on a symmetry axis and, by a rough count from the net moment, may have their d level partly filled, and no run started from a Jahn–Teller distortion that alternates from ion to ion. So r²SCAN could have missed a gap that needs such a distortion, or an order of the orbitals or charges."]}, "run_times": {"this_property": ["Our DFT code, r²SCAN single point with density of states (14 atoms, 6×6×6 k-mesh, 11×11×11 k-mesh for the density of states, spin-polarised): 78 s on 16 vCPUs (AMD EPYC)."]}}